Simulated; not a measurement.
{"formula": "Zr2PdCu", "space_group": "Amm2", "property": "orbital make-up of the electronic states", "method": {"name": "r²SCAN, with Löwdin's projections of the states", "program": "our DFT code", "known_error": "In our tests on 61 crystals, our DFT code and VASP agreed within 0.05 eV on a centre and 1 point on a share nine times in ten, but another choice of orbitals often changes a share by 10 to 60% of itself, and typically moves a centre by 0.1 eV, or by 0.3 for an early metal's d and 0.7 for a metal's p."}, "notes": ["Our DFT code projects the states on free atoms' orbitals, made orthogonal by Löwdin's method, and our own script averages over energy, so counts and shares are approximate.", "A shell's centre is the mean energy of the middle 80% of its filled states, over all its element's atoms, and its marks are the means around their 10% and 90% points. Its count includes its share of the bonds, so a formally empty shell has one too.", "Energies are from the Fermi level, and states are counted down to −12 eV, or −17 for Zr 4d. A shell may have gaps between its marks, so its centre is a mean and needn't be a level. Weight in a distant band can pull a mark far out, and the centre too.", "Densities of states are of both spins, and are converged to about 5%, except beside narrow peaks and in dips. Those at the Fermi level are averaged over about 0.1 eV, so beside a steep edge they take in its tail.", "The rest of the states lies in shells that aren't named, such as most elements' outer s, or in no orbital, as between the atoms. Most metals' empty p shells aren't projected on, so their neighbours' counts and shares take in part of that weight."], "caution": "The crystal's structure or ground state is in some doubt; see the notes after the results.", "values": {"filled_shells": {"Zr 4d": {"electrons_per_atom": 3.0, "centre_eV": -2.09, "lower_mark_eV": -4.8, "upper_mark_eV": -0.3}, "Pd 4d": {"electrons_per_atom": 9.1, "centre_eV": -4.16, "lower_mark_eV": -5.0, "upper_mark_eV": -2.8}, "Cu 3d": {"electrons_per_atom": 9.6, "centre_eV": -3.54, "lower_mark_eV": -4.5, "upper_mark_eV": -2.9}}, "states_at_the_fermi_level_per_eV_per_atom": 0.73, "mean_states_per_eV_per_atom_in_ranges_from_the_fermi_level": {"−1.5 to 0 eV": 0.73, "−0.3 to 0 eV": 0.77, "0 to 0.3 eV": 1.0, "0 to 1.5 eV": 0.95}, "shares_at_the_fermi_level_percent": {"Zr 4d": 72, "Pd 4d": 6, "Cu 3d": 4, "the rest": 18}, "states_at_the_fermi_level_per_eV_per_atom_of_its_element": {"Zr 4d": 1.04, "Pd 4d": 0.17, "Cu 3d": 0.13}}, "structure": {"cell": {"a": 4.249, "b": 3.342, "c": 10.328}, "sites": [["Zr", "2a", 0, 0, 0], ["Zr", "2b", 0.5, 0, 0.2889], ["Pd", "2a", 0, 0, 0.7217], ["Cu", "2b", 0.5, 0, 0.5615]], "relaxed_in": "r²SCAN", "starting_structure": "a calculated one from the Alexandria database"}, "ground_state": {"method": "r²SCAN", "program": "our DFT code", "energy_above_hull_meV_per_atom": 34, "magnetic_order": "antiferromagnetic", "kind_of_order_is_decided_in_this_method": false}, "notes_on_the_results": {"notes": ["Within 1.5 eV of the Fermi level the density of states, per eV and atom and averaged over about 0.1 eV, is highest (1.10) at +0.85 eV. Within 1.5 eV of the Fermi level it is lowest (0.53) at the lower end of that range.", "The remaining notes are on the crystal's structure and ground state.", "The magnetic order is undecided, since the lowest states are too close to rank with confidence. DFT often gives a metal weak moments that the real one lacks, so this one's may not be real."]}, "run_times": {"this_property": ["Our DFT code, r²SCAN single point with density of states (8 atoms, 396 k-points, 2,240-point k-mesh for the density of states, spin-polarised): 77 s on 16 vCPUs (AMD EPYC)."]}}